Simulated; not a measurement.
{"formula": "La2PI2", "space_group": "P-3m1", "property": "relaxed structure and formation energy", "method": {"name": "r²SCAN+rVV10", "program": "dft", "known_error": "On layered crystals in our tests, it missed measured formation enthalpies by 0.08 eV per atom and volumes by 1.9% on average. Its competing phases and elements may have used one too. Put on one zero, their energies agreed within 0.13 meV per atom in nine of ten, but about one magnetic run in fifty ended in another state."}, "notes": ["A learned potential took the relaxation's first steps, and DFT finished it. No distortion of lower symmetry was looked for, except any that an order of spins or orbitals brings, so the crystal may be unstable against one.", "The values with spin–orbit coupling rest on a further run, with no atom moved. All the others leave it out.", "The hull is built from a list of measured and predicted phases of these elements, in the same method. Most of those were relaxed by a learned potential and then loosely by DFT, which in a few left the potential's cell as it was.", "The states at the Fermi level are averaged over about 0.1 eV.", "Our list of phases has no other structure of this formula, so none was compared."], "values": {"formation_energy_eV_per_atom": -1.827, "energy_above_hull_meV_per_atom": 0, "cohesive_energy_eV_per_atom": 4.81, "band_gap_eV": 0.0, "states_at_fermi_level_per_eV_per_atom": 0.35, "unenhanced_sommerfeld_coefficient_mJ_per_K2_per_mol_of_atoms": 0.84, "density_g_per_cm3": 5.29, "volume_Å3_per_atom": 35.3, "magnetic_order": "none", "formation_energy_with_spin_orbit_eV_per_atom": -1.819, "band_gap_with_spin_orbit_eV": 0.0, "states_at_fermi_level_with_spin_orbit_per_eV_per_atom": 0.35, "dimensions_of_bonding": 2, "is_polar": false, "nearest_neighbours_Å": {"La–P": 2.97, "La–I": 3.28}, "neighbours": {"La": "3 P at 2.97 Å and 3 I at 3.28 Å [LaP₃I₃ octahedron, angles 82 to 93°]", "P": "6 La at 2.97 Å", "I": "3 La at 3.28 Å"}, "lowest_mixture_of_other_formulas": [{"formula": "La4P2I3", "space_group": "P-3m1", "share_of_atoms": 0.6, "formation_energy_eV_per_atom": -1.764, "structure_is_from": "Alexandria"}, {"formula": "LaI3", "space_group": "Cmcm", "share_of_atoms": 0.267, "formation_energy_eV_per_atom": -1.773, "structure_is_from": "the Materials Project"}, {"formula": "LaP", "space_group": "Fm-3m", "share_of_atoms": 0.133, "formation_energy_eV_per_atom": -1.819, "structure_is_from": "the Materials Project"}], "energy_above_that_mixture_meV_per_atom": -53}, "structure": {"cell": {"a": 4.321, "c": 10.914}, "sites": [["La", "2d", "1/3", "2/3", 0.1479], ["P", "1a", 0, 0, 0], ["I", "2d", "1/3", "2/3", 0.6569]], "relaxed_in": "r²SCAN+rVV10", "before_relaxation": {"source": "a calculated one from the Materials Project", "space_group": "P-3m1", "cell": {"a": 4.341, "c": 11.072}, "sites": [["La", "2d", "1/3", "2/3", 0.1454], ["P", "1a", 0, 0, 0], ["I", "2d", "1/3", "2/3", 0.6617]]}}, "notes_on_the_results": {"notes": ["The strongest bonds, judged by their lengths, form layers, and the shortest contact between those is I–I at 4.24 Å.", "The formation energy is relative to double hcp La, black P (measured enthalpies start from red P or else from white P, which lies higher) and solid I₂.", "No lower state came from starting with parallel spins."]}, "run_times": {"relaxation_and_ground_state": ["r²SCAN+rVV10 single point, 4 runs (5 atoms): from 8 s (243 k-points, light settings) to 12 s (243 k-points, spin-polarised, light settings) on 4 vCPUs (AMD EPYC), summing to 40 s.", "r²SCAN+rVV10 relaxation (5 atoms, 243 k-points, 7 steps): 21 s on 4 vCPUs (AMD EPYC).", "r²SCAN+rVV10 relaxation (5 atoms, 576 k-points, 4 steps): 7 s on 16 vCPUs (AMD EPYC).", "r²SCAN+rVV10 single point with band energies (5 atoms, 243 k-points, bands at 139 k-points): 14 s on 4 vCPUs (AMD EPYC).", "r²SCAN+rVV10 single point with density of states (5 atoms, 144 k-points, 1,152-point k-mesh for the density of states): 10 s on 4 vCPUs (AMD EPYC).", "r²SCAN+rVV10+SOC single point with density of states (5 atoms, 144 k-points, 1,152-point k-mesh for the density of states): 12 s on 16 vCPUs (AMD EPYC).", "Together these used 11 vCPU-minutes."]}}